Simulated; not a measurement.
{"formula": "TlAc4I5", "space_group": "C2/m", "property": "electric field gradients and quadrupole couplings", "method": {"name": "r²SCAN+rVV10", "program": "dft", "known_error": "In our tests on 74 crystals, 83 quadrupole couplings of various elements lay typically 10% from the measured ones, and within 25% four times in five, though small ones can be far off."}, "notes": ["The gradients are for atoms at rest. Vzz is the tensor's principal value of largest size. A coupling is the size of eQVzz/h, for the isotope's tabulated quadrupole moment Q (Stone, IAEA, INDC(NDS)-0833, 2021). A site's number counts its element's sites in the structure's order.", "Spin–orbit coupling is left out, which can move the gradients at and beside Tl and I. In our tests it moved some heavy elements' by next to nothing, and Bi's in Bi₂Se₃ by over half."], "values": {"sites": {"Tl": {"Vzz_1e21_V_per_m2": 3.16, "asymmetry": 0.37}, "Ac1": {"Vzz_1e21_V_per_m2": -13.8, "asymmetry": 0.12}, "Ac2": {"Vzz_1e21_V_per_m2": 12.2, "asymmetry": 0.74}, "I1": {"Vzz_1e21_V_per_m2": -15.2, "asymmetry": 0.32, "Vzz_axis": "at 89° to its shortest bond (to Ac)", "isotope": "127I", "quadrupole_coupling_size_MHz": 253, "highest_NQR_line_MHz": 74.4}, "I2": {"Vzz_1e21_V_per_m2": -3.81, "asymmetry": 0.64, "Vzz_axis": "towards a neighbouring Ac", "isotope": "127I", "quadrupole_coupling_size_MHz": 63.3, "highest_NQR_line_MHz": 17.8}, "I3": {"Vzz_1e21_V_per_m2": 5.69, "asymmetry": 0.01, "Vzz_axis": "at 19° to its shortest bond (to Ac)", "isotope": "127I", "quadrupole_coupling_size_MHz": 94.6, "highest_NQR_line_MHz": 28.4}}}, "structure": {"cell": {"a": 20.308, "b": 4.691, "c": 9.443, "beta": 103.6}, "sites": [["Tl", "2a", 0, 0, 0], ["Ac", "4i", 0.1618, 0, 0.069], ["Ac", "4i", 0.4927, 0, 0.7647], ["I", "2c", 0, 0, 0.5], ["I", "4i", 0.3214, 0, 0.6634], ["I", "4i", 0.3347, 0, 0.1951]], "relaxed_in": "r²SCAN+rVV10", "starting_structure": "a calculated one from the Alexandria database"}, "ground_state": {"method": "r²SCAN+rVV10", "program": "dft", "energy_above_hull_meV_per_atom": 26, "magnetic_order": "none"}, "notes_on_the_results": {"notes": ["By Löwdin's projections, I1's p orbital along the axis of Vzz holds 1.81 electrons, and the two across it 1.68 each on average; I2's p orbital along the axis of Vzz holds 1.74 electrons, and the two across it 1.73 each on average; I3's p orbital along the axis of Vzz holds 1.68 electrons, and the two across it 1.72 each on average. These counts move charge from anions to cations, so they compare only between sites with like neighbours, and to about 0.03 electron. In our tests an imbalance of under 0.2 electron followed the gradient poorly.", "At Tl, Ac1 and Ac2, a coarser mesh of k-points may change the gradient by up to a quarter, or by 0.04 × 10²¹ V/m² where it is small.", "We haven't compared a gradient at Tl, Ac1 and Ac2 with measurement, so the known error doesn't cover it."]}, "run_times": {"this_property": ["r²SCAN+rVV10 single point with electric field gradients, 2 runs (10 atoms): 55 s (525 k-points) and 2.7 min (972 k-points) on 16 vCPUs.", "r²SCAN+rVV10 single point (10 atoms, 240 k-points): 66 s on 16 vCPUs (Intel Xeon).", "Together these used 75 vCPU-minutes."]}}